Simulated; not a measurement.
{"formula": "RuPSe", "space_group": "P2_1/c", "property": "point defect", "of": {"defect": "interstitial H"}, "method": {"name": "HSE06 supercell at one k-point, with the atoms held where r²SCAN left them after a search in PBEsol, and corrected for its size", "program": "VASP 6.6.1, with our DFT code for the band gap and the permittivities, and pydefect 0.10.1 for the correction", "known_error": "Hydrogen's levels were 0.09 eV from measured ones on average in eight semiconductors."}, "notes": ["Charges from +1 to −1 were calculated, in a supercell of 72 atoms whose images lie 11.2 Å apart. There, at one mean-value k-point, away from Γ, VASP relaxed 14 defect structures with PBEsol, and then, with r²SCAN, the best at each charge that the defect held. A relaxation stops, often at its first step in the second functional, once it is predicted to gain under 4 meV more in the first or 8 meV in the second, and that gain is counted. One that runs out of steps may have up to 50 meV left. The size correction (after Kumagai and Oba) uses a static permittivity of 26 to 27 by axis.", "Only its likeliest places were calculated, so a lower one may have been missed. Only the nearest neighbours are listed, so longer bonds may be left out."], "caution": "Some of these results are doubtful; see the notes after them.", "structure": {"cell": {"a": 5.937, "b": 5.948, "c": 6.016, "beta": 112.01}, "sites": [["Ru", "4e", 0.2355, 0.0098, 0.2102], ["P", "4e", 0.3553, 0.1282, 0.6203], ["Se", "4e", 0.1657, 0.6234, 0.308]], "relaxed_in": "r²SCAN", "starting_structure": "a calculated one from the Materials Project"}, "values": {"host_band_gap_eV": 0.82, "stable_charges": [1, 0, -1], "transition_levels": [{"charges": "+1/0", "above_valence_band_eV": 0.64, "below_conduction_band_eV": 0.18}, {"charges": "0/-1", "above_valence_band_eV": 0.65, "below_conduction_band_eV": 0.17}]}, "ground_state": {"method": "r²SCAN", "program": "our DFT code", "energy_above_hull_meV_per_atom": 157, "magnetic_order": "none"}, "notes_on_the_results": {"notes": ["VASP then ran HSE06 on three of the defect's structures and on the perfect cell, with the atoms held. Those are the states that were stable in r²SCAN or might become so, and the hybrid hasn't tested any other charge. The valence-band top is the perfect cell's highest level, moved by r²SCAN's step from its k-point to the true top, and the gap of 0.8 eV is HSE06's by our DFT code.", "As the Fermi level rises through the gap, the defect's charge goes from +1 to 0, then −1. (+1/0) lies 0.64 eV above the valence-band top and 0.18 eV below the conduction-band bottom. (0/−1) lies 0.65 eV above the valence-band top and 0.17 eV below the conduction-band bottom.", "Counting from the valence-band top, the study from r²SCAN's energies, in the same gap, has (+1/−1) at 0.76 eV.", "At a charge of +1, it has 1 Ru at 1.58 Å and 1 P at 1.67 Å. At a charge of 0, with one unpaired electron and 42% of the atoms' spin on one Ru, it has 1 Ru at 1.57 Å and 1 P at 1.81 Å. At a charge of −1, it has 1 Ru at 1.60 Å and 1 P at 1.77 Å.", "The charge 0 is stable by only 0.01 eV, which is within this method's error, so it may not be stable at all.", "The remaining notes are on the crystal's structure and ground state.", "The crystal lies 157 meV per atom above another structure of this formula, one from our own calculations in space group P2_1/c too but with its atoms arranged differently.", "In r²SCAN, a gap as narrow as this crystal's is often half the real one, or less."]}, "run_times": {"this_property": ["Our DFT code, r²SCAN single point (12 atoms, 48 k-points): 6 s on 4 vCPUs (Intel Xeon 6975P-C).", "Our DFT code, HSE06 single point with band energies (12 atoms, 80 k-points, bands at 3 k-points): 2.1 min on 16 vCPUs (AMD EPYC).", "Our DFT code, HSE06 single point (12 atoms, 80 k-points): 64 s on 16 vCPUs (AMD EPYC).", "Our DFT code, r²SCAN single point with band energies (12 atoms, 96 k-points, bands at 4 k-points): 13 s on 4 vCPUs (AMD EPYC).", "Our DFT code, r²SCAN DFPT Γ-point phonons, permittivity and Born charges with their ground state (12 atoms, 120 k-points, further k-points of its own for the field's response): 1.9 min on 16 vCPUs (AMD EPYC).", "pydefect, finite-size charge corrections, 16 runs: 2 to 3 s each on 4 vCPUs, summing to 40 s.", "Its runs, timed or not, include those on the perfect crystal, and the semilocal search for the defect's structures."]}}